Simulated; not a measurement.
{"formula": "CePS", "space_group": "Pnma", "property": "plasma frequency and Fermi velocity", "method": {"name": "r²SCAN", "program": "The DFT code and BoltzTraP2 26.3.1", "known_error": "In our tests on 28 metals, its plasma frequencies missed the measured ones by 13% in the median and were mostly too high, most of all in the magnets Fe and FeSn, at 1.7 and 2.6 times the measured."}, "notes": ["BoltzTraP2 interpolated the bands from 198 irreducible k-points. The sums over the Fermi surface are at 300 K, without spin–orbit coupling. The plasma frequency is Drude's, unscreened. All electrons are taken to have one mean free path λ, which isn't calculated. Correlations that make electrons heavier are left out.", "These are the figures of the magnetic order that is given, and can change much with that order.", "Where Ce's 4f states lie at the Fermi level, their correlation can make the real velocity and plasma frequency far lower.", "The remaining notes are on the crystal's structure and ground state.", "r²SCAN leaves the 4f electron of trivalent Ce at the Fermi level, which can make an insulator a metal. A partly filled 4f shell has several states in r²SCAN, and a calculation can end in one that is up to 0.1 eV per atom above the lowest.", "r²SCAN can give a metal moments that are too large, or that the real one lacks, and can choose the wrong order."], "caution": "Some of these results are doubtful; see the notes after them.", "values": {"plasma_frequency_eV": 0.57, "rms_fermi_velocity_1e5_m_per_s": 1.37, "resistivity_times_mean_free_path_1e-16_ohm_m2": 305, "lowest_plasma_frequency_eV": 0.45, "highest_plasma_frequency_eV": 0.66, "resistivity_times_mean_free_path_along_best_axis_1e-16_ohm_m2": 177, "resistivity_times_mean_free_path_along_worst_axis_1e-16_ohm_m2": 650, "spin_polarisation_of_current_percent": 14}, "structure": {"cell": {"a": 5.634, "b": 5.562, "c": 17.093}, "sites": [["Ce", "4c", 0.016, 0.25, 0.1372], ["Ce", "4c", 0.4821, 0.25, 0.8515], ["P", "8d", 0.1922, 0.0471, 0.5027], ["S", "4c", 0.0133, 0.25, 0.3118], ["S", "4c", 0.4865, 0.25, 0.6805]], "relaxed_in": "r²SCAN", "starting_structure": "a calculated one from the Materials Project"}, "ground_state": {"method": "r²SCAN", "program": "dft", "energy_above_hull_meV_per_atom": 0, "magnetic_order": "ferromagnetic", "kind_of_order_is_decided_in_this_method": false}, "notes_on_the_results": {"notes": ["The plasma frequency is 0.66 eV along b, 0.58 along a and 0.45 along c, with a root mean square of 0.57.", "The resistivity times λ is 177 × 10⁻¹⁶ Ω m² along b, 377 along a and 650 along c, with a harmonic mean of 305.", "The mean plasma frequency is 0.43 eV for the majority spin and 0.38 eV for the minority spin, which add in squares. In these sums the two spins have 0.13 and 0.01 states per eV and atom, with root-mean-square velocities of 1.09 and 2.90 × 10⁵ m/s. With one relaxation time, the current's spin polarisation is 14%, in favour of the majority spin.", "In this method it has few carriers, whose number rests on a slight overlap of the bands, so these figures are only rough.", "The remaining notes are on the crystal's structure and ground state.", "The magnetic order is undecided, since the lowest states are too close to rank with confidence.", "The ground state's bands, in r²SCAN, touch or overlap only slightly, and that functional can close a real gap."]}, "run_times": {"this_property": ["r²SCAN single point with band energies, 5 runs (24 atoms, 168 k-points, spin-polarised): from 3.4 min (bands at 41 k-points) to 7.0 min (bands at 320 k-points) on 16 vCPUs (AMD EPYC), summing to 27 min.", "BoltzTraP2, band interpolation and Boltzmann transport, 3 runs (24 atoms): from 4 s (18 bands, 41 irreducible k-points) to 5 s (16 bands, 88 irreducible k-points) on 4 vCPUs (AMD EPYC), summing to 13 s.", "Together these used 7.2 vCPU-hours."]}}